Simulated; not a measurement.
{"formula": "Na2RhNpSe4", "space_group": "P2/m", "property": "band gap", "method": {"name": "HSE06, without phonons or spin–orbit coupling", "program": "dft", "known_error": "We have no test on such magnets, and in our tests on four magnetic dioxides of actinides HSE06 missed the measured gap by 0.3 eV on average."}, "notes": ["Whether the gap is direct is judged in the zone of the magnetic cell, which is twice as large as the crystal's primitive cell and folds its bands.", "HSE06 with spin–orbit coupling isn't set up here for magnets.", "Spin–orbit coupling, which is left out, splits a partly filled f shell, and may change this gap markedly.", "The remaining notes are on the crystal's structure and ground state.", "A partly filled 5f shell has several states in r²SCAN, and a calculation can end in one that is up to 0.1 eV per atom above the lowest, with another gap and another ranking of the magnetic orders.", "The ground state's moments on neptunium are the spins alone, without the orbital moments that spin–orbit coupling brings. The real moments on neptunium, and their order, may be quite different, or they may vanish.", "r²SCAN puts the filled 5f levels of neptunium too high and the empty ones too low, so the real gap may be much wider than r²SCAN's.", "The ground state's two gaps alone don't show whether spin–orbit coupling has inverted the bands.", "r²SCAN can choose the wrong magnetic order, or give one to a crystal that really has none."], "structure": {"cell": {"a": 6.571, "b": 4.008, "c": 7.429, "beta": 108.18}, "sites": [["Na", "1a", 0, 0, 0], ["Na", "1e", 0.5, 0.5, 0], ["Rh", "1f", 0, 0.5, 0.5], ["Np", "1g", 0.5, 0, 0.5], ["Se", "2m", 0.2029, 0, 0.7056], ["Se", "2n", 0.2311, 0.5, 0.2667]], "relaxed_in": "r²SCAN", "starting_structure": "a calculated one from the Alexandria database"}, "values": {"band_gap_eV": 0.72, "gap_type": "indirect", "least_direct_gap_eV": 0.86, "band_gap_with_spin_orbit_eV": null}, "ground_state": {"method": "r²SCAN", "program": "dft", "energy_above_hull_meV_per_atom": 98, "band_gap_eV": 0.15, "band_gap_with_spin_orbit_eV": 0.07, "magnetic_order": "antiferromagnetic"}, "notes_on_the_results": {"notes": ["The remaining notes are on the crystal's structure and ground state.", "A run with spin–orbit coupling can settle in several states, so it was started both afresh and from the saved density of a run without the coupling. The start from the density gives the values with the coupling, since it ended 114 meV per Np atom below the fresh start, which had no gap, or one under 0.05 eV. These starts can't rule out a still lower state. Each run that read the density was on the DFT code, and its time includes a repeat of the run that saved it."]}, "run_times": {"this_property": ["HSE06 single point with band energies, 4 runs (16 atoms, 24 k-points, spin-polarised): from 8.2 min (bands at 10 k-points) to 8.9 min (bands at 9 k-points) on 16 vCPUs (AMD EPYC), summing to 34 min.", "PBEsol+U single point, 2 runs (16 atoms, 8 k-points, spin-polarised): 7 to 25 s each on 4 vCPUs (AMD EPYC).", "PBEsol+U search for the lowest filling of the orbitals (16 atoms, 8 k-points, spin-polarised, light settings): 18 s on 4 vCPUs (AMD EPYC).", "Together these used 9.1 vCPU-hours."]}}